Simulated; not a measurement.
{"formula": "Ra(BF4)Cl", "space_group": "Pmn2_1", "property": "refractive index and optical absorption", "method": {"name": "r²SCAN by independent particles, moved to HSE06's gap, without excitons, local fields, phonons or spin–orbit coupling", "program": "dft", "known_error": "In our tests on 54 crystals with direct gaps over 1.2 eV, it missed the refractive index measured below the gap by 3% on average, while Abbe numbers were about a quarter too high, and absorption near the edge was often only half the measured."}, "notes": ["The onsets rest on HSE06's gap, which is too narrow in such halides, and leave out excitons, which lower a real edge and so take back part of that error. In our tests on five, that gap lay from 1.5 eV under the measured edge of absorption to 0.3 above it.", "The remaining notes are on the crystal's structure and ground state.", "Nearly all the compounds of Ra from which the hull is built are copies of like elements' compounds, so a missing competing phase is likelier than usual.", "The gap of a halide in r²SCAN is typically 25 to 35% too narrow, by our tests."], "structure": {"cell": {"a": 5.338, "b": 9.584, "c": 4.824}, "sites": [["Ra", "2a", 0, 0.2043, 0], ["B", "2a", 0, 0.6335, 0.0835], ["Cl", "2a", 0, 0.9801, 0.499], ["F", "2a", 0, 0.4956, -0.0035], ["F", "2a", 0, 0.6428, 0.3734], ["F", "4b", 0.2164, 0.7018, 0.984]], "relaxed_in": "r²SCAN", "starting_structure": "a guess, made by putting other elements into another crystal's structure, with its cell estimated from like compounds, by learned potentials and a fit to DFT's volumes"}, "values": {"refractive_index_at_long_wavelengths": 1.55, "electronic_permittivity": 2.4, "refractive_index_at_589_nm": 1.56, "birefringence_at_long_wavelengths": 0.009, "birefringence_at_589_nm": 0.01, "abbe_number": 69, "onset_of_direct_absorption_at_1_per_μm_eV": 7.19, "onset_above_band_gap_eV": 0.14, "onset_of_direct_absorption_at_10_per_μm_eV": 8.46, "direct_absorption_at_589_nm_per_μm": 0, "efficiency_of_an_ideal_solar_cell_0.5_μm_thick_by_direct_absorption_percent": 0.0}, "ground_state": {"method": "r²SCAN", "program": "dft", "energy_above_hull_meV_per_atom": 0, "magnetic_order": "none"}, "notes_on_the_results": {"notes": ["Every transition is moved up by 0.71 eV, which makes the least direct gap 7.05 eV, as in HSE06. That is also its band gap.", "The transition across r²SCAN's least direct gap, at Γ, is allowed: its Kane energy 2|p|²/m is 1.30 eV, as a mean over polarisations (3.9 along a, 0.00 along b and 0.00 along c). Another strong transition lies only 0.13 eV higher, and isn't counted.", "Some polarisation reaches 1 per μm at 7.08 eV, and at 8.04 eV all of them do, a spread of 0.96 eV. By axis, it is first reached at 7.08 eV along a, 8.04 eV along b and 7.20 eV along c.", "Up to 14 eV, the mean ε₂, smoothed by 0.1 eV, has peaks of 2.8 at 9.0 eV, 3.2 at 9.6 eV and 2.5 at 12.4 eV."]}, "run_times": {"this_property": ["HSE06 single point with band energies (14 atoms, 24 k-points, bands at 3 k-points): 37 s on 16 vCPUs (Intel Xeon).", "r²SCAN single point with independent-particle optics, 2 runs (14 atoms, 64 k-points): 22 s (1 k-point for the optics, 43 empty bands) and 7.5 min (64 empty bands, k·p interpolation between the k-points) on 4 vCPUs.", "Together these used 41 vCPU-minutes."]}}